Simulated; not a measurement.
{"formula": "C14H14IN3O2", "space_group": "P-1", "property": "Bader charges", "method": {"name": "r²SCAN+rVV10, with Bader's analysis of an all-electron density by linearised augmented plane waves (LAPW), on the structure that was relaxed by PAW", "program": "dft", "known_error": "We give no figure for the error by LAPW, which is used since the crystal has a C–C bond under 1.3 Å. How the electrons of a short C–C bond, triple or double, are divided between its two carbons is sensitive to the method and the basis, so those carbons' own charges are less sure than an element's mean."}, "notes": ["Sites are numbered by element in the order of the structure's list, and are given only where an element's atoms differ by 0.05 e or more.", "A Bader charge is not an oxidation state: in a salt it's usually smaller, and in an alloy it also counts how the atoms share the space.", "Our own script averages the atoms' charges, and gives any maximum of the density on a bond between two like atoms of a non-metal or metalloid to those atoms.", "The values leave out spin–orbit coupling.", "The remaining notes are on the crystal's structure and ground state.", "In a crystal of molecules, the gap in r²SCAN+rVV10 was typically 35 to 45% narrower than by G₀W₀ in our tests."], "structure": {"cell": {"a": 7.185, "b": 9, "c": 11.978, "alpha": 97.79, "beta": 107.77, "gamma": 102.53}, "sites": [["C", "2i", 0.0166, 0.3489, 0.0773], ["C", "2i", 0.0175, 0.3392, 0.3794], ["C", "2i", 0.0331, 0.7054, 0.8287], ["C", "2i", 0.0609, 0.7451, 0.0368], ["C", "2i", 0.1598, 0.8552, 0.8499], ["C", "2i", 0.1905, 0.8946, 0.0601], ["C", "2i", 0.2373, 0.9477, 0.9656], ["C", "2i", 0.2746, -0.0019, 0.1836], ["C", "2i", 0.3064, 0.8546, 0.3545], ["C", "2i", 0.4328, 0.565, 0.8717], ["C", "2i", 0.4646, 0.5604, 0.6824], ["C", "2i", 0.4655, 0.8009, 0.4191], ["C", "2i", 0.4725, 0.6516, 0.5922], ["C", "2i", 0.4738, 0.7219, 0.5131], ["H", "2i", 0.0197, 0.7016, 0.1087], ["H", "2i", 0.0836, 0.2416, 0.393], ["H", "2i", 0.0971, 0.4362, 0.4564], ["H", "2i", 0.1148, 0.4657, 0.0956], ["H", "2i", 0.1437, 0.6975, 0.6324], ["H", "2i", 0.1549, 0.032, 0.2104], ["H", "2i", 0.2029, 0.9003, 0.7795], ["H", "2i", 0.2904, 0.471, 0.8363], ["H", "2i", 0.3375, 0.0637, 0.982], ["H", "2i", 0.3309, 0.4581, 0.645], ["H", "2i", 0.386, 0.1041, 0.1875], ["H", "2i", 0.4002, 0.4834, 0.2931], ["H", "2i", 0.4307, 0.645, 0.948], ["H", "2i", 0.4395, 0.4858, 0.0993], ["O", "2i", 0.0472, 0.3966, 0.2791], ["O", "2i", 0.4537, 0.6533, 0.7849], ["N", "2i", 0.3754, 0.9222, 0.2755], ["N", "2i", 0.3809, 0.1615, 0.6259], ["N", "2i", 0.4364, 0.0891, 0.7122], ["I", "2i", 0.0252, 0.8414, 0.3699]], "relaxed_in": "r²SCAN+rVV10", "starting_structure": "a measured one from the Crystallography Open Database"}, "values": {"mean_charges_e": {"C": 0.21, "H": 0.04, "O": -1.13, "N": -0.51, "I": 0.32}, "charges_of_unlike_sites_e": {"C1": -0.02, "C2": 0.5, "C3": 0.54, "C4": -0.03, "C5": -0.03, "C6": -0.01, "C7": -0.01, "C8": 0.35, "C9": 0.25, "C10": 0.54, "C11": 0.61, "C12": 0.53, "C13": -0.13, "C14": -0.16, "H1": 0.02, "H2": 0.02, "H3": 0.02, "H4": 0.03, "H5": 0.03, "H6": 0.05, "H7": 0.07, "H8": 0.01, "H9": 0.03, "H10": 0.04, "H11": 0.11, "H12": 0.06, "H13": 0.03, "H14": 0.0, "O1": -1.16, "O2": -1.1, "N1": -0.83, "N2": -0.6, "N3": -0.09}, "mean_basin_volumes_Å3": {"C": 10.3, "H": 6.6, "O": 14.0, "N": 12.7, "I": 41.9}}, "ground_state": {"method": "r²SCAN+rVV10", "program": "dft", "energy_above_hull_meV_per_atom": 366, "magnetic_order": "none"}, "notes_on_the_results": {"notes": ["The basins leave out 2% of the cell, where the density is under 0.001 electrons per bohr³."]}, "run_times": {"this_property": ["r²SCAN+rVV10 all-electron LAPW single point with Bader charges (68 atoms, 72 k-points): 12 min on 16 vCPUs (Intel Xeon)."]}}